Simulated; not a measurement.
{"formula": "LiBeAs", "space_group": "P4/nmm", "property": "quasiparticle band gap", "method": {"name": "G₀W₀ from r²SCAN, without phonons or spin–orbit coupling, but for the values that name the coupling", "program": "dft", "known_error": "In our tests on 44 semiconductors without heavy atoms, none an oxide, G₀W₀ from r²SCAN missed the measured band gap by 0.15 eV on average, and was more often too wide."}, "notes": ["For the gap with spin–orbit coupling, each band edge is moved as the coupling moves it in r²SCAN.", "The DFT code gives the quasiparticle levels, and our own scripts extrapolate them in plane waves and k-points and interpolate them onto a denser mesh of k-points."], "caution": "The crystal's structure or ground state is in some doubt; see the notes after the results.", "structure": {"origin_choice": 2, "cell": {"a": 3.738, "c": 6.193}, "sites": [["Li", "2c", 0.25, 0.25, 0.3494], ["Be", "2a", 0.75, 0.25, 0], ["As", "2c", 0.25, 0.25, 0.7776]], "relaxed_in": "r²SCAN", "starting_structure": "a measured one from the Crystallography Open Database"}, "values": {"band_gap_eV": 2.07, "gap_type": "indirect", "valence_top_at": "Γ", "conduction_bottom_at": "Z", "least_direct_gap_eV": 2.36, "least_direct_gap_at": "Γ", "numerical_error_eV": 0.07, "quasiparticle_weight_at_valence_top": 0.79, "quasiparticle_weight_at_conduction_bottom": 0.8, "gap_between_the_same_states_in_r²SCAN_eV": 1.44, "gap_between_the_same_states_with_bare_exchange_eV": 6.4, "band_gap_with_spin_orbit_eV": 1.97, "least_direct_gap_with_spin_orbit_eV": 2.26}, "ground_state": {"method": "r²SCAN", "program": "dft", "energy_above_hull_meV_per_atom": 0, "band_gap_eV": 1.42, "magnetic_order": "none"}, "notes_on_the_results": {"notes": ["On 128 k-points, with the screening and the empty bands cut off at 100 eV, G₀W₀'s gap is an unconverged 1.83 eV. Extrapolating the mesh, from 64 and 128 points, changes that by 0.00 eV. Extrapolating the basis, by runs with harder PAW files and cutoffs of up to 400 eV on a coarser mesh, and by a remainder that is fitted to higher cutoffs in small cells, changes it by +0.24 eV. The numerical error is about ±0.07 eV, mostly from the basis.", "The remaining notes are on the crystal's structure and ground state.", "Learned potentials relaxed some other structures of this formula and put them higher, and DFT didn't calculate them, so one may still be lower."]}, "run_times": {"this_property": ["G₀W₀@r²SCAN quasiparticle energies with their ground state, 6 runs (6 atoms): from 4 s (8 k-points, 216 bands, 100 eV screening cutoff) to 41 s (8 k-points, 1,594 bands, 400 eV screening cutoff) on 4 vCPUs (AMD EPYC), summing to 1.7 min.", "r²SCAN single point with band energies, 2 runs (6 atoms, 100 k-points): 2 s (bands at 1 k-point) and 3 s (bands at 19 k-points) on 4 vCPUs.", "r²SCAN+SOC single point with band energies (6 atoms, 100 k-points, with a search for the band edges over many further k-points): 5 s on 16 vCPUs (AMD EPYC).", "Together these used 8.4 vCPU-minutes."]}}